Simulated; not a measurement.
{"property": "adsorption energy", "adsorbate": "triazole", "adsorbate_name": "1,2,4-triazole", "adsorbate_formula": "C2H3N3", "surface": "bare β-Mo₂N(001)", "series": ["Adsorption of aromatic rings on bare β-Mo₂N(001), changing the ring"], "definition": "The energy of the slab with one adsorbate, less those of the relaxed clean slab and the free adsorbate, so that a negative one means binding. It has no zero-point, thermal or spin–orbit term.", "method": "Plane-wave PAW DFT, with a dipole correction and Gaussian smearing of 0.2 eV, extrapolated to none. r²SCAN+rVV10 relaxed the slabs at a cutoff of 570 eV with a shifted 2×2 mesh, and their energies are single points with a Γ-centred 3×3 mesh. rev-vdW-DF2 and vdW-DF2 each relaxed the lowest structure and its references again, with no search of its own (so a looser form may be lower in it) and with the slab scaled to its own lattice, at 510 eV (570 for vdW-DF2). The free adsorbate is in a box, at Γ with 0.01 eV of smearing. The DFT code's cutoffs are the middle of a smooth edge, and its single points have its search for lower electronic states. The slab's runs have no spin, though r²SCAN+rVV10 would lower the clean one's free energy at this smearing by 0.04 eV by making it magnetic, which is probably an artefact.", "slab": "The slab was cut from the bulk crystal, with 4 atomic layers. The lowest 2 are held at the bulk's places. The best arrangements from annealing with the learned potential PET-MAD-S were at most 0.01 eV lower in DFT. Its cell has 64 Mo and 32 N, and one adsorbate on one side, which is 0.69 per nm².", "search": "The learned potential PET-MAD with D3 and another learned potential proposed poses from 240 starts and 48 further moves. DFT took a few steps in 10 trials, and went on to relax 4. The search was for the whole molecule, and didn't look for its reactions, whose products may lie much lower. Starts were put in contact, so a barrier may lie between the gas and a structure here.", "known_errors": "Against 5 measured energies of small molecules on RuO₂, IrO₂ and TiN, r²SCAN+rVV10 failed our check. It missed them by 0.47 eV on average (41% of their mean), mostly binding too strongly. The other methods' errors in the energies were 31% in rev-vdW-DF2, 17% in vdW-DF2 and 36% in RPBE. Against the RPA on its own structures, on Cu, Ru, Mo and TiN, r²SCAN+rVV10 bound molecules more strongly by 0.42 eV on average (44%, in 38 cases), and atoms and radicals by 0.45 eV (12%, in 17). rev-vdW-DF2 did so by 21% and 13%. In 70 random cases, two searches that were at least as thorough as this one differed by over 0.05 eV in five (by up to 1.2 eV, or about 50%), and in a sixth only one of them found a minimum with the molecule whole. So a lower structure is missed in a few per cent or more. In 25 cases, 1.3 to 2 times the area moved the energy by 0.02 eV on average (1%), and 0.19 at most. On ten metallic faces two more held layers moved CO's and O's energies by 0.06 eV on average (2%), and by 0.13 at most.", "notes": ["The energies here count from a higher, metastable form."], "adsorption_energy_eV": {"r²SCAN+rVV10": -2.23, "rev-vdW-DF2": -1.96, "vdW-DF2": -1.34}, "agreement": "The 3 functionals agree on the sign. They span 0.89 eV, or 40% of r²SCAN+rVV10's value.", "log10_of_the_desorption_rate_per_s": {"about": "Only an estimate, which takes the binding energy for the barrier. Its prefactor of 1e16 per second is assumed, and could be off by two or three powers of ten. Each 0.1 eV of error in the energy is about another, and r²SCAN+rVV10 mostly binds too strongly, so the true rate is probably higher, and may lie outside the range. A reaction may come first.", "150 °C": {"r²SCAN+rVV10": -11, "range_over_the_functionals": [-11, 0]}, "300 °C": {"r²SCAN+rVV10": -4, "range_over_the_functionals": [-4, 4]}}, "in_r²SCAN+rVV10": {"geometry": {"about": "A bond here is a distance within 0.4 Å of the sum of two covalent radii, or 0.3 Å with H.", "binding": "1 of its C is bonded to 1 Mo of the surface; 3 of its N are each bonded to 1 Mo of the surface.", "bonds_to_the_surface": {"adsorbate C (which had bonds to 1 H and 2 N) to surface Mo (which had 2 N among its neighbours)": {"ang": [2.23], "bond_index_ICOBI": [0.62]}, "adsorbate N (which had bonds to 1 C, 1 H and 1 N) to surface Mo (which had 3 N among its neighbours)": {"ang": [2.22], "bond_index_ICOBI": [0.42]}, "adsorbate N (which had bonds to 2 C) to surface Mo (which had 3 N among its neighbours)": {"ang": [2.25], "bond_index_ICOBI": [0.38]}, "adsorbate N (which had bonds to 1 C and 1 N) to surface Mo (which had 2 N among its neighbours)": {"ang": [2.32], "bond_index_ICOBI": [0.35]}}, "height_of_its_lowest_C_over_the_outermost_Mo_and_N_ang": 1.8, "its_most_changed_bonds_free_and_adsorbed_ang": {"C–N": [[1.345, 1.533], [1.318, 1.464], [1.359, 1.324], [1.322, 1.337]], "N–N": [[1.35, 1.478]], "C–H": [[1.078, 1.096], [1.078, 1.083]]}, "largest_move_in_the_slab_but_for_H_ang": {"N": 0.14}, "shortest_distance_to_its_periodic_images_ang": 8.35}, "parts_of_the_energy_eV": {"straining_the_slab": 0.38, "straining_the_adsorbate": 2.79, "joining_the_two_in_those_shapes": -5.4}, "rVV10's_term_within_the_whole_eV": -0.52, "bader_charges_e": {"net_on_the_adsorbate's_atoms": -0.97, "at_its_closest_bonds_before_and_after": {"adsorbate C (which had bonds to 1 H and 2 N)": [1.08, 0.3], "adsorbate N (which had bonds to 1 C, 1 H and 1 N)": [-0.85, -0.76], "adsorbate N (which had bonds to 2 C)": [-1.18, -1.21], "surface Mo (which had 3 N among its neighbours)": [0.94, 1.09]}}, "dipole_of_the_free_adsorbate_debye": 2.85, "work_function_clean_and_covered_eV": [3.79, 3.7], "d_band_centre_of_the_clean_site_from_the_fermi_level_eV": {"Mo": -0.34}, "other_relaxed_structures": [{"binding": "1 of its C is bonded to 1 Mo of the surface; 3 of its N are each bonded to 1 Mo of the surface.", "closest_bonds": ["adsorbate C (which had bonds to 1 H and 2 N) to surface Mo (which had 3 N among its neighbours), 2.21 Å", "adsorbate N (which had bonds to 1 C, 1 H and 1 N) to surface Mo (which had 2 N among its neighbours), 2.26 Å"], "energy_from_the_same_zero_eV": -2.18}, {"binding": "1 of its N is bonded to 1 Mo of the surface. It donates 1 hydrogen bond.", "closest_bonds": ["adsorbate N (which had bonds to 1 C and 1 N) to surface Mo (which had 3 N among its neighbours), 2.20 Å"], "energy_from_the_same_zero_eV": -1.54}], "structure": {"about": "In Å, from the slab's nearest atom, with z along the outward normal.", "cell_ang": [[12.014, 0.0, 0.0], [0.0, 12.014, 0.0], [0.0, 0.0, 27.0]], "adsorbate": ["C -2.84 1.48 2.27", "N -2.17 2.62 2.11", "C -0.77 2.24 1.90", "N -0.80 0.71 1.95", "N -2.22 0.31 2.09", "H -3.90 1.48 2.49", "H -0.15 2.60 2.73", "H -0.33 0.36 2.78"], "nearest_atoms_of_the_slab": ["Mo 0.00 0.00 0.00", "Mo -0.02 2.91 -0.09", "Mo -2.92 3.03 0.03", "Mo -2.93 -0.06 -0.08", "N -4.50 1.47 0.13", "N -1.44 4.55 0.19", "N -1.45 -1.61 0.16", "N 1.58 1.45 0.22", "Mo -6.03 -0.07 -0.04", "Mo -5.98 2.95 -0.13", "Mo -1.46 1.47 -1.78"]}}, "as_the_other_functionals_relaxed_it": {"rev-vdW-DF2": {"lattice_longer_by_percent": 0.3, "bond_from_its_C_to_Mo_ang": 2.24}, "vdW-DF2": {"lattice_longer_by_percent": 2.9, "bond_from_its_C_to_Mo_ang": 2.29}}, "orbital_levels_from_the_vacuum_eV": {"about": "An empty level within 1.2 eV of the vacuum is left out.", "r²SCAN+rVV10": {"free_adsorbate": {"highest_filled": -6.96}}}, "runs_below": "They are those on the slab with its adsorbate, and any that ran out of memory. The references' had like inputs, and are left out with their warnings. The first steps were stopped after six on purpose, which the DFT code can call a failure.", "run_times": ["relaxations with a learned potential, and not DFT (104 atoms): 31 s on one shared H100.", "search for poses with the learned potential PET-MAD-S 1.6.0 and D3 (104 atoms): 970 s on 16 vCPUs (AMD EPYC).", "r²SCAN+rVV10 first steps from several poses in the DFT code, 3 runs (104 atoms): 536 to 1,160 s each on 8 vCPUs (AMD EPYC).", "r²SCAN+rVV10 relaxation, 4 runs (104 atoms): 533 to 1,057 s each on 8 vCPUs (Intel Xeon).", "r²SCAN+rVV10 single point, 3 runs (104 atoms): 298 to 609 s each on 16 vCPUs (AMD EPYC).", "rev-vdW-DF2 relaxation (104 atoms): 175 s on 8 vCPUs (AMD EPYC).", "rev-vdW-DF2 single point (104 atoms): 72 s on 16 vCPUs (AMD EPYC).", "vdW-DF2 relaxation (104 atoms): 371 s on 8 vCPUs (AMD EPYC).", "vdW-DF2 single point (104 atoms): 336 s on 16 vCPUs (Intel Xeon)."]}